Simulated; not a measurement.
{"fragment": "SiH2Cl2", "formula": "SiH2Cl2", "covered_by": "Cl*, 12 in the cell, or 8.9 a nm²", "face": "Mo₃Si(110)", "about": "Part of a network of reactions for the thermal atomic layer deposition of Mo3Si on itself. The slab was cut from the crystal at rev-vdW-DF2's lattice (a = 4.891 Å), and is 6.7 Å thick, with its lowest 44% of atoms held and Si outermost. In rev-vdW-DF2 it had the lowest surface energy of 15 endings of 5 low-index faces that aren't polar, each in its smallest cell, at chemical potentials midway between those of the film's equilibria with its two neighbouring solids. In rev-vdW-DF2's tests of this slab with Cl, CO and an adatom, a finer k-mesh than the energies' moved an energy of adsorption by up to 0.008 eV (0.5%), a wider cell (where the site was the same) by 0.005 eV (0.3%), and more held layers by 0.05 eV (3.1%), where the percentages are of those energies' mean size.", "method": "Plane-wave PAW DFT in our DFT code. rev-vdW-DF2 made the structures and vibrations, from starts that learned potentials proposed, and r²SCAN+rVV10, optB88-vdW and RPBE are single points on those structures. optB88-vdW is close kin to rev-vdW-DF2, so their agreement shows little. RPBE has no dispersion, so it binds large fragments too weakly, to the slab and to each other. A star marks what is adsorbed. Energies are electronic, with no zero-point energy unless they say so. PET-MAD ran with D3 dispersion. The slab is Mo48Si24, with its lowest 32 atoms held, in a cell of 1.35 nm² by 27.5 Å, with a dipole correction. Its k-mesh is 2×2 shifted for structures and 3×3 shifted for energies, which are extrapolated from a Gaussian smearing of 0.2 eV. Each energy had a search for lower electronic states. rev-vdW-DF2's also tested for a magnet, and the other methods have spin only where it found one. In a bond or a structure the slab's atoms are marked (s) and the layer's (l), and z is from the slab's highest atom under the layer alone. Atoms count as bonded within 1.22 times the sum of their covalent radii plus 0.1 Å, and hollows of different stacking aren't told apart. Wavenumbers are with the slab held still, so by the reduced mass the stretch of a bond to one of its atoms is too low, by up to about half where that atom is much the lighter. The layer is held still too, so the stretch of a heavy atom's bond to one of its light atoms can be several times too low. The layer's copies are spectators, and whatever the equation names is added to them. Every structure has that same count, which stay whole on the slab but are arranged anew, and its energy is taken against the layer alone, as its own search arranged it, which needn't be the lowest way. What is added can squeeze the spectators into the rest of a small cell, which can cost more than on a wide face at this coverage. Only a metal atom that is added, bare or in a complex, may bond to spectators, and not if one of its ligands is their like. Any other bond to one counts as another species, and so as another step. Whether such a layer would form, or last at a process's temperature, isn't tested here.", "the_layer_alone_in_rev-vdW-DF2": {"copies_by_their_bonds": {"Cl to 1 Mo": 4, "Cl to 1 Si": 4, "Cl to 1 Mo and 1 Si": 4}}, "known_errors": ["Against 9 binding energies of H, O and small molecules on Ru, Rh and Ir, derived from measurements, the mean absolute error was 0.33 eV (29% of the mean size) in rev-vdW-DF2, 0.49 (43%) in r²SCAN+rVV10, 0.33 (29%) in optB88-vdW and 0.29 (25%) in RPBE. In rev-vdW-DF2, all of them were too strong. RPBE's error is mostly that of NH₃ and two alkanes, which it binds too weakly or not at all. In rev-vdW-DF2, 7 differences between them of over 0.2 eV (0.61 on average) were 25% off, and 100% had the right sign. So rev-vdW-DF2 missed our pass mark (0.2 eV and 25%, with differences under 50% off and 85% right in sign). Trends between faces are barely tested. No measured case had a halogen, a precursor or a large ligand, or was on Mo or a compound.", "That check is of clean faces. Among spectators only two values were checked, water's binding among O on Ru and CO's barrier to burning among O on Rh (with 0.44 of a layer, against the measured 0.5), and the mean absolute error was 0.18 eV (20% of the mean size) in rev-vdW-DF2, 0.33 (37%) in r²SCAN+rVV10, 0.18 (21%) in optB88-vdW and 0.27 (30%) in RPBE. These are too few for a pass.", "A lower arrangement may exist. A fragment that is no step's reactant has seldom had such a start.", "Of 161 random states and tops on covered faces, a search twice as long from another seed found one lower by over 0.1 eV for 29 (18%), by 1.12 eV at most, and only a higher one for 25. It found one for 1 of the 2 that had none.", "In 14 random cases with no spin in the narrower cells, VASP's r²SCAN+rVV10 gave the saddles' heights over their two ends within 0.008 eV of this program's on average (1.0% of their mean size), and 0.04 eV at worst."], "search": "The learned potential PET-MAD relaxed 56 starts, and then 48 changes to the lowest. The starts brought the free molecule down onto the layer or into a hole in it, or took its poses from the clean face, so a lower form may lie behind a barrier. Some were set aside, as it broke up (11 starts). Another learned potential relaxed the lowest again. DFT relaxed 5 of the proposed structures.", "reaction": "SiH2Cl2(g) → SiH2Cl2*", "its_energy_eV": {"covered": {"rev-vdW-DF2": -0.28, "r²SCAN+rVV10": -0.39, "optB88-vdW": -0.35, "RPBE": 0.11, "range": "0.50 eV, 177% of their mean size (0.11 eV without RPBE)", "signs": "differ, but only by RPBE's"}, "clean": {"rev-vdW-DF2": -1.57, "r²SCAN+rVV10": -1.67, "optB88-vdW": -1.44, "RPBE": -0.77}}, "rise_from_the_clean_face_eV": {"rev-vdW-DF2": 1.29, "r²SCAN+rVV10": 1.28, "optB88-vdW": 1.08, "RPBE": 0.88, "range": "0.41 eV, 36% of their mean size (0.21 eV without RPBE)", "signs": "agree"}, "entrance": {"about": "A rough estimate of what it costs to get through the layer. PET-MAD pressed the molecule through the layer onto the slab and lifted it off in several ways, and DFT relaxed only the highest point of the lowest one or two, with the height of its centre held and springs that keep its bonds from stretching far, which can raise it. A point whose layer then moved by over 0.8 Å is passed over, so the easiest way in may be lower. It lay 2.2 Å from the slab. That is no saddle, it includes any rearranging of the layer, and the factor has no entropy. In rev-vdW-DF2 it takes 1.9 eV/Å to hold it there, so it's on a steep slope, and the top lies elsewhere.", "above_the_free_molecule_eV": {"rev-vdW-DF2": 1.75, "r²SCAN+rVV10": 1.69, "optB88-vdW": 1.87, "RPBE": 3.4, "range": "1.71 eV, 79% of their mean size (0.18 eV without RPBE)", "signs": "agree"}, "°C": [200, 300, 400], "log10_Boltzmann_factor": {"rev-vdW-DF2": [-18.6, -15.4, -13.1], "r²SCAN+rVV10": [-18.0, -14.8, -12.6], "optB88-vdW": [-19.9, -16.4, -14.0], "RPBE": [-36.2, -29.9, -25.5], "range": [18.2, 15.1, 12.9], "range_without_RPBE": [1.9, 1.6, 1.4]}}, "in_rev-vdW-DF2": {"bonded": "it lies clear of the slab", "bonded_on_the_clean_face": "Si to 2 Mo and 2 Si; H to 1 Mo (×2)", "bonds_to_the_slab_Å": "none, and the nearest contact is 4.12 Å", "own_bonds_Å": {"Cl1–Si2": 2.06, "Si2–H3": 1.48, "Si2–H4": 1.48, "Si2–Cl5": 2.06}, "bader_charge_e": 0.01, "bader_charges_e": {"Cl1": -0.74, "Si2": 2.75, "H3": -0.63, "H4": -0.63, "Cl5": -0.74}, "work_function_eV": {"the_layer_alone": 5.84, "with_it": 5.79}, "wavenumbers_cm-1": "11 21 26 40 42 63 178 500 553 577 684 837 926 2197 2216", "to_the_nearest_spectators_Å": ["H3–Cl(l) 3.05", "Cl1–Cl(l) 3.71", "Si2–Cl(l) 3.80"], "structure_Å": "Cl1 0.00 0.00 4.87; Si2 1.79 1.01 4.96; H3 1.93 1.82 3.72; H4 1.80 1.83 6.19; Cl5 3.34 -0.33 5.04; Cl(l) 2.91 3.85 1.67; Cl(l) -0.49 1.43 1.48; Cl(l) 2.02 -0.57 1.51"}, "notes": ["SiH2Cl2* is bound differently on the clean face (Si to 2 Mo and 2 Si; H to 1 Mo (×2)), so the two faces' values are of unlike states."], "doubts": ["Some of these results are doubtful; see the notes after them."], "notes_on_the_results": {"doubts": ["On PET-MAD 11 of 56 starts of SiH2Cl2* broke up, so it may split where it reaches the slab, as most of those starts put it in a ready hole in the layer. Its state is only the lowest that stayed whole.", "In rev-vdW-DF2 2 of 3 starts of SiH2Cl2* on the clean face didn't stay as they were. The lowest of those became SiHCl2* + H*, 0.31 eV above the given state, which may be short-lived."]}, "run_times": ["a search for a fragment's layers with the learned potential PET-MAD (92 atoms): 3,029 s on 16 vCPUs (AMD EPYC).", "anneals by molecular dynamics, and relaxations with a learned potential, and not DFT (84 atoms): 100 s on one shared H100.", "relaxations with a learned potential, and not DFT, 2 runs (84 to 89 atoms): 1 to 2 s each on one shared H100.", "rev-vdW-DF2 relaxation of a slab in our DFT code, 10 runs (84 to 89 atoms): 58 to 426 s each on 16 vCPUs (AMD EPYC, Intel Xeon).", "rev-vdW-DF2 single point on a slab in our DFT code, with a search for lower electronic states, 7 runs (84 to 89 atoms): 27 to 772 s each on 16 vCPUs (AMD EPYC, Intel Xeon).", "a search for a fragment's poses with the learned potential PET-MAD (77 atoms): 263 s on 16 vCPUs (AMD EPYC).", "a search for a fragment's poses among spectators with the learned potential PET-MAD (89 atoms): 552 s on 16 vCPUs (AMD EPYC).", "r²SCAN+rVV10 single point on a slab in our DFT code, with a search for lower electronic states, 4 runs (84 to 89 atoms): 137 to 276 s each on 16 vCPUs (AMD EPYC, Intel Xeon).", "optB88-vdW single point on a slab in our DFT code, with a search for lower electronic states, 4 runs (84 to 89 atoms): 50 to 96 s each on 16 vCPUs (AMD EPYC, Intel Xeon).", "RPBE single point on a slab in our DFT code, with a search for lower electronic states, 4 runs (84 to 89 atoms): 47 to 55 s each on 16 vCPUs (AMD EPYC).", "rev-vdW-DF2 force constants of an adsorbate by finite differences in our DFT code (89 atoms): 696 s on 16 vCPUs (AMD EPYC).", "rev-vdW-DF2 relaxation with a molecule's height held in our DFT code, with the learned potential PET-MAD choosing the steps, 2 runs (89 atoms): 82 to 98 s each on 16 vCPUs (AMD EPYC)."]}